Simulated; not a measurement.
{"formula": "Zr2SbAs", "space_group": "P6_3/mmc", "property": "Mössbauer parameters", "of": {"nucleus": "121Sb"}, "method": {"name": "r²SCAN", "program": "dft", "known_error": "In our tests its isomer shifts missed 16 measured ones by 0.5 mm/s on average, and its quadrupole couplings missed 83 measured ones of various elements, three of them Sb's, by 10% in the median."}, "notes": ["The parameters are for atoms at rest. Velocities are for the γ ray of 37.13 keV. The coupling is eQVzz, for the ground level's tabulated quadrupole moment Q of −543 mb (Stone, IAEA, INDC(NDS)-0833, 2021).", "The isomer shift is against InSb, from the density at the nucleus by a straight line that is fitted to the measured shifts of 16 sites. In our tests that line put InSb itself at +0.47 mm/s, and not at zero. How well it ranks similar crystals hasn't been tested.", "Spin–orbit coupling is left out, which can move the gradients at and beside Sb. In our tests it moved some heavy elements' by next to nothing, and Bi's in Bi₂Se₃ by over half."], "values": {"sites": {"Sb": {"isomer_shift_mm_per_s": 1.42, "quadrupole_coupling_mm_per_s": 1.69, "Vzz_1e21_V_per_m2": -3.85, "asymmetry": 0, "Vzz_axis": "along c"}}}, "structure": {"cell": {"a": 3.935, "c": 13.368}, "sites": [["Zr", "4f", "1/3", "2/3", 0.6075], ["Sb", "2c", "1/3", "2/3", 0.25], ["As", "2a", 0, 0, 0]], "relaxed_in": "r²SCAN", "starting_structure": "a calculated one from the Alexandria database"}, "ground_state": {"method": "r²SCAN", "program": "dft", "energy_above_hull_meV_per_atom": 0, "magnetic_order": "none"}, "notes_on_the_results": {"notes": ["By Löwdin's projections, Sb's valence shell holds 1.55 s and 3.76 p electrons, of which the p orbital along the axis of Vzz holds 1.29 electrons, and the two across it 1.24 each on average. These counts move charge from anions to cations, so they compare only between sites with like neighbours, and to about 0.03 electron. In our tests an imbalance of under 0.2 electron followed the gradient poorly. In a few test crystals an s electron was worth about −19 mm/s of shift, and a p electron +1."]}, "run_times": {"this_property": ["r²SCAN single point with electric field gradients (8 atoms, 2,646 k-points): 12 s on 16 vCPUs (AMD EPYC).", "r²SCAN single point with electric field gradients (8 atoms, 1,280 k-points): 19 s on 4 vCPUs (AMD EPYC).", "r²SCAN single point (8 atoms, 676 k-points): 25 s on 4 vCPUs (AMD EPYC).", "Together these used 6.1 vCPU-minutes."]}}